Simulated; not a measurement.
{"material": "amorphous Ge₂₂Se₄₈Te₃₀", "family": "infrared chalcogenide glasses", "design": {"base": "Se", "second": "Te", "second_percent": 30, "third": "Ge", "third_percent": 22, "fourth": null, "fourth_percent": 0}, "nominal_atomic_percent": {"Ge": 22.0, "Se": 48.0, "Te": 30.0}, "method": "One cell of this glass, which learned potentials quenched from the melt and DFT then relaxed. One cell's values scatter about the glass's. The melts were cooled under a load, which was chosen to bring six trial glasses near their measured densities. So fast a quench leaves more disorder than a real glass has, and the composition may really crystallise or unmix. VASP then calculated the cells in r²SCAN+rVV10 at one k-point, without spin. A cell counts as relaxed if no force is over 0.15 eV/Å. A learned potential proposes how the ions follow a strain or a field, and directions in which it slides are pinned. That can leave one cell's modulus a fifth too high. The moduli are Voigt's averages, an upper bound. Neighbours are counted within 0.4 Å of the sum of their covalent radii but not across four-membered rings, and their means are over the atoms. The mean bond length averages each kind of bond's median. The formation energy is from the elements' crystals and molecules, whose runs had their own cutoff and k-meshes, with no correction. The electrons' responses are plain r²SCAN's. The spectrum is of independent electrons on a finer mesh, with the empty bands raised by HSE06's shift. Tauc's line is fitted where α is 100,000 to 400,000 per cm. The index is at 1550 nm, from that spectrum alone. The index leaves out the defects' absorption, below the Tauc gap or under 0.25 eV in r²SCAN. A nearly gapless cell's index can be a fifth from the others'.", "check_against_measurements": {"summary": "Against measurements on chalcogenide films and glasses, this method's mean error, and its root-mean-square error in a change, were: density 3% low and 4% (32 cases, and 1 with no value); Young's modulus 14% low and 20% (32 cases); index 7% high and 11% (18 cases); dielectric constant κ 4% high and 24% (8 cases, and 2 with no value); Tauc gap 22% low and 29% (27 cases). Over amorphous materials of all sorts, they were 1% high and 2% for 50 bond lengths, and 1% high and 13% for 53 coordination numbers. Between like materials the Tauc gap did no better than predicting no change. There were too few cases to judge dielectric constant κ. No formation energy or thermal conductivity was compared.", "properties": {"density": {"bar": "met", "least_change_taken_as_resolved": "10%"}, "Young's modulus": {"bar": "missed, with an error in a change of 20%, against a bar of 13% and 44% for predicting no change", "least_change_taken_as_resolved": "22%"}, "refractive index": {"bar": "missed, with an error in a change of 11%, against a bar of 3.5% and 22% for predicting no change", "least_change_taken_as_resolved": "13%"}, "mean bond length": {"bar": "missed, with an error in a change of 2.7% among films, against a bar of 2% and 22% for predicting no change", "least_change_taken_as_resolved": "4%"}, "mean coordination number": {"bar": "missed, with an error in a change of 13% (15% among films), against a bar of 10% and 69% for predicting no change", "least_change_taken_as_resolved": "17%"}}, "failed": {"Tauc gap, between like materials": "an error in a change of 29%, against a bar of 9% and 24% for predicting no change"}}, "atoms_in_the_cell": {"Ge": 22, "Se": 48, "Te": 30}, "density_g_per_cm3": 4.678, "youngs_modulus_gpa": 15.254, "mean_coordination": 2.52, "mean_bond_length_angstrom": 2.501, "formation_energy_ev_per_atom": -0.075, "refractive_index": 3.058, "tauc_gap_ev": 1.007, "bulk_modulus_gpa": 12.334, "shear_modulus_gpa": 5.895, "electronic_dielectric_constant": 8.639, "hse06_gap_between_levels_at_gamma_ev": 1.209, "failures": [], "structure_from_the_learned_potential": {"cubic_cell_side_angstrom": 14.857, "positions_angstrom": {"Ge": [[6.126, 9.316, 14.09], [3.44, 14.654, 3.778], [10.823, 5.735, 6.422], [12.724, 5.301, 3.356], [9.073, 0.69, 12.868], [5.295, 8.1, 8.525], [7.019, 7.92, 1.657], [11.228, 0.534, 9.906], [3.113, 13.031, 7.044], [13.299, 8.563, 12.502], [6.48, 12.743, 13.123], [7.822, 6.152, 4.765], [12.353, 6.975, 0.796], [1.237, 13.537, 13.236], [11.731, 12.7, 8.273], [14.683, 0.055, 1.584], [5.996, 0.406, 6.397], [10.692, 9.57, 10.134], [2.324, 9.963, 7.735], [13.594, 3.495, 6.453], [7.145, 9.936, 10.857], [11.377, 0.574, 0.852]], "Se": [[7.591, 5.776, 2.408], [3.477, 14.247, 13.814], [6.113, 11.467, 0.223], [8.925, 0.301, 10.539], [4.514, 13.253, 11.908], [12.384, 6.901, 5.068], [12.544, 6.48, 13.334], [11.861, 4.217, 7.888], [4.814, 4.58, 2.244], [7.219, 13.251, 5.898], [4.039, 10.952, 6.331], [4.625, 14.479, 8.175], [12.233, 2.408, 11.018], [13.069, 3.073, 4.16], [5.054, 1.419, 4.446], [13.562, 14.169, 3.554], [5.159, 9.334, 11.976], [13.387, 1.856, 0.714], [4.829, 7.453, 6.266], [1.924, 7.525, 13.843], [2.97, 6.767, 3.88], [9.105, 3.053, 13.316], [14.46, 13.057, 0.04], [8.11, 11.973, 11.597], [14.373, 6.378, 1.992], [4.488, 12.698, 3.027], [9.579, 7.142, 7.771], [11.005, 14.382, 13.604], [7.192, 14.808, 14.115], [12.544, 13.465, 10.385], [7.291, 2.191, 7.323], [11.504, 9.123, 1.151], [9.87, 11.195, 8.542], [9.382, 4.404, 5.104], [3.103, 8.47, 9.426], [6.477, 10.179, 8.61], [11.776, 13.472, 2.194], [4.858, 7.816, 0.572], [6.364, 6.405, 9.786], [7.964, 13.571, 3.718], [0.804, 8.806, 6.383], [1.821, 14.282, 5.469], [11.032, 5.222, 1.695], [0.293, 0.505, 12.041], [5.963, 5.434, 6.078], [12.026, 7.855, 9.113], [8.224, 8.283, 14.475], [8.815, 8.262, 10.931]], "Te": [[2.253, 4.489, 2.896], [14.207, 1.284, 7.684], [9.286, 0.888, 4.217], [1.177, 10.597, 4.32], [2.28, 0.648, 10.39], [0.354, 9.529, 14.129], [10.22, 3.897, 11.162], [4.547, 4.567, 9.491], [2.73, 9.019, 2.527], [1.473, 5.771, 11.903], [0.686, 5.226, 6.548], [1.235, 11.235, 11.952], [14.418, 8.331, 10.187], [7.005, 9.795, 3.386], [9.361, 1.991, 1.743], [1.464, 2.779, 8.873], [8.607, 8.554, 5.381], [2.469, 3.415, 5.531], [13.497, 9.971, 2.833], [1.44, 12.204, 8.885], [2.244, 1.023, 1.732], [13.54, 11.454, 6.868], [5.514, 2.667, 0.728], [2.371, 3.659, 13.319], [2.275, 12.065, 1.892], [10.99, 0.193, 7.302], [11.723, 10.768, 4.857], [11.637, 10.521, 12.364], [6.323, 2.49, 9.687], [5.142, 3.754, 13.056]]}}, "structure_relaxed_by_dft": {"cubic_cell_side_angstrom": 14.845, "positions_angstrom": {"Ge": [[6.26, 9.284, 14.047], [3.429, 14.618, 3.737], [10.815, 5.803, 6.433], [12.61, 5.412, 3.399], [9.038, 0.737, 12.922], [5.344, 8.105, 8.52], [6.992, 7.776, 1.576], [11.171, 0.645, 9.933], [3.163, 12.987, 7.02], [13.288, 8.531, 12.422], [6.536, 12.745, 13.076], [7.812, 6.129, 4.757], [12.333, 7.111, 0.745], [1.328, 13.4, 13.314], [11.743, 12.781, 8.26], [14.676, 14.807, 1.579], [5.992, 0.415, 6.348], [10.764, 9.65, 10.019], [2.333, 9.939, 7.734], [13.467, 3.472, 6.479], [7.255, 10.019, 10.786], [11.394, 0.557, 0.819]], "Se": [[7.413, 5.607, 2.422], [3.509, 14.303, 13.859], [6.4, 11.439, 0.203], [8.864, 0.49, 10.573], [4.531, 13.359, 11.928], [12.495, 6.947, 5.202], [12.397, 6.506, 13.274], [11.754, 4.234, 7.92], [4.719, 4.61, 2.322], [7.205, 13.265, 5.754], [4.041, 10.887, 6.301], [4.682, 14.443, 8.153], [12.229, 2.496, 11.024], [12.935, 3.133, 4.155], [4.981, 1.461, 4.444], [13.502, 14.121, 3.531], [5.29, 9.417, 11.934], [13.441, 1.771, 0.65], [4.871, 7.399, 6.285], [1.745, 7.253, 13.978], [2.88, 6.659, 4.017], [9.209, 3.07, 13.491], [14.445, 12.937, 0.045], [8.095, 12.158, 11.38], [14.276, 6.227, 1.903], [4.538, 12.712, 2.925], [9.501, 7.206, 7.702], [10.957, 14.348, 13.57], [7.176, 14.798, 14.159], [12.427, 13.533, 10.424], [7.323, 2.185, 7.251], [11.872, 9.407, 0.804], [9.861, 11.255, 8.451], [9.49, 4.465, 4.997], [3.135, 8.425, 9.404], [6.527, 10.18, 8.551], [11.744, 13.427, 2.144], [4.888, 7.753, 0.414], [6.328, 6.411, 9.83], [7.83, 13.731, 3.56], [0.757, 8.795, 6.415], [1.824, 14.195, 5.44], [10.767, 5.749, 1.903], [0.306, 0.252, 11.998], [6.033, 5.388, 6.157], [12.054, 7.863, 9.056], [8.318, 8.148, 14.447], [8.939, 8.366, 10.952]], "Te": [[2.096, 4.436, 2.955], [14.148, 1.287, 7.739], [9.38, 0.867, 4.15], [1.169, 10.526, 4.279], [2.214, 0.488, 10.26], [0.354, 9.395, 14.121], [10.21, 3.946, 11.299], [4.492, 4.622, 9.359], [2.715, 8.862, 2.603], [1.334, 5.667, 11.884], [0.606, 5.158, 6.67], [1.603, 11.054, 12.132], [14.437, 8.271, 10.125], [6.786, 9.629, 3.291], [9.497, 2.107, 1.741], [1.473, 2.799, 8.858], [8.532, 8.565, 5.31], [2.391, 3.364, 5.611], [13.269, 10.07, 3.086], [1.56, 12.216, 8.923], [2.189, 1.023, 1.755], [13.576, 11.445, 7.034], [5.445, 2.717, 0.781], [2.321, 3.481, 13.133], [2.378, 11.881, 1.828], [10.956, 0.306, 7.315], [11.566, 10.44, 5.377], [11.807, 10.629, 12.206], [6.269, 2.566, 9.566], [5.09, 3.754, 13.092]]}}, "run_times": ["melt and quench on a learned NEP in LAMMPS, and an anneal on PET-MAD-S 1.6, 6 runs (100 atoms): 1,278 to 1,333 s each on 4 vCPUs (AMD EPYC).", "r²SCAN+rVV10 relaxation in VASP, 6 runs (100 atoms): 1,021 to 2,542 s each on 16 vCPUs (AMD EPYC, Intel Xeon).", "r²SCAN response to a field in VASP, 2 runs (100 atoms): 1,997 to 6,376 s each on 16 vCPUs (AMD EPYC, Intel Xeon).", "r²SCAN+rVV10 force constants in VASP, 2 runs (100 atoms): 557 to 619 s each on 16 vCPUs (AMD EPYC, Intel Xeon).", "r²SCAN+rVV10 elastic constants in VASP, 6 runs (100 atoms): 900 to 2,164 s each on 16 vCPUs (AMD EPYC, Intel Xeon).", "HSE06 levels in VASP, 4 runs (100 atoms): 183 to 394 s each on 16 vCPUs (AMD EPYC).", "r²SCAN optical spectrum in VASP, 4 runs (100 atoms): 568 to 942 s each on 16 vCPUs (AMD EPYC).", "r²SCAN response to a field in VASP, with no result, 2 runs: 109 to 147 s each on 16 vCPUs (AMD EPYC)."]}